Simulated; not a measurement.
{"series": "AlN with n Dy on cation sites, in a cell of 48 formula units, stress-free", "what_changes": "the number n", "about": "These values are gathered from the members' own records, and the series may have further members that aren't given here. A pair of members is compared in the methods that have both. The methods disagree on it if two put it in opposite orders, each by more than any stated margin, and it's otherwise too close to tell if one is within that margin. Signs are counted likewise. A percentage is null where the mean size is within the margin. Agreement between methods doesn't show that they're right.", "quantities": [{"quantity": "the rock salt phase's energy over the wurtzite phase's, in meV per formula unit", "methods_and_checks": ["DFT, from structures that the learned potential PET-MAD proposed. Each semilocal functional has its own relaxations, and any other method is a single point on those of r²SCAN+rVV10. Rock salt's cations are always quasi-random. The nearest checks against measurements follow, for r²SCAN+rVV10. The dopant's share past which rock salt is lower than wurtzite, against where it first appears in films: 33% off on 4 values (mark 25%). This missed our marks. It's 49% against 35 to 40% in AlScN, 37% against 58% in ZnMgO, and 19% against 30% in AlCrN."], "members": [{"member": "n = 0 (Al48N48)", "r²SCAN+rVV10": 300.9, "r²SCAN": 342.2, "PBEsol": 208.7, "LDA": 194.0, "HSE06": 290.4, "RPA@r²SCAN": 313.4}, {"member": "n = 2 (Al46Dy2N48)", "r²SCAN+rVV10": 342.4, "r²SCAN": 384.3, "PBEsol": 243.2, "LDA": 232.0, "HSE06": 334.6}, {"member": "n = 4 (Al44Dy4N48)", "r²SCAN+rVV10": 353.8, "r²SCAN": 396.1, "PBEsol": 252.9, "LDA": 243.4, "HSE06": 349.7}, {"member": "n = 8 (Al40Dy8N48)", "r²SCAN+rVV10": 391.0, "r²SCAN": 432.5, "PBEsol": 289.9, "LDA": 283.7, "HSE06": 394.0}, {"member": "n = 12 (Al36Dy12N48)", "r²SCAN+rVV10": 368.0, "r²SCAN": 403.8, "PBEsol": 282.2, "LDA": 276.6, "HSE06": 375.9}, {"member": "n = 16 (Al32Dy16N48)", "r²SCAN+rVV10": 314.4, "r²SCAN": 348.2, "PBEsol": 244.3, "LDA": 239.7, "HSE06": 325.3}], "agreement": {"margin": 2.0, "all methods": {"on_each_member's_sign": {"agree": 6, "disagree": 0}, "on_each_pair's_order": {"agree": 14, "disagree": 1}}, "r²SCAN against r²SCAN+rVV10": {"on_each_member's_sign": {"agree": 6, "disagree": 0}, "on_each_pair's_order": {"agree": 15, "disagree": 0}, "mean_difference": 39.4, "mean_absolute_difference_as_percent_of_the_mean_size": 11.4, "mean_absolute_difference_in_changes_between_members_as_percent_of_their_mean_size": 9.8}, "PBEsol against r²SCAN+rVV10": {"on_each_member's_sign": {"agree": 6, "disagree": 0}, "on_each_pair's_order": {"agree": 14, "disagree": 0, "too_close_to_tell": 1}, "mean_difference": -91.5, "mean_absolute_difference_as_percent_of_the_mean_size": 26.5, "mean_absolute_difference_in_changes_between_members_as_percent_of_their_mean_size": 33.3}, "LDA against r²SCAN+rVV10": {"on_each_member's_sign": {"agree": 6, "disagree": 0}, "on_each_pair's_order": {"agree": 14, "disagree": 1}, "mean_difference": -100.0, "mean_absolute_difference_as_percent_of_the_mean_size": 29.0, "mean_absolute_difference_in_changes_between_members_as_percent_of_their_mean_size": 37.9}, "HSE06 against r²SCAN+rVV10": {"on_each_member's_sign": {"agree": 6, "disagree": 0}, "on_each_pair's_order": {"agree": 15, "disagree": 0}, "mean_difference": -0.1, "mean_absolute_difference_as_percent_of_the_mean_size": 2.1, "mean_absolute_difference_in_changes_between_members_as_percent_of_their_mean_size": 25.9}}}, {"quantity": "the wurtzite phase's gap, in eV", "methods_and_checks": ["DFT, from structures that the learned potential PET-MAD proposed. Each semilocal functional has its own relaxations, and any other method is a single point on those of r²SCAN+rVV10. The gap counts a defect's level. The nearest checks against measurements follow. The HSE06 gap, against AlScN, AlBN, AlYN and ZnMgO films: 12% off on 13 values (mark 10%); the changes are 39% off; 7 of 8 go the right way. This missed our marks."], "members": [{"member": "n = 0 (Al48N48)", "r²SCAN+rVV10": 4.89, "r²SCAN": 4.9, "PBEsol": 4.11, "LDA": 4.42, "HSE06": 5.63, "G₀W₀@r²SCAN": 6.42}, {"member": "n = 2 (Al46Dy2N48)", "r²SCAN+rVV10": 4.6, "r²SCAN": 4.62, "PBEsol": 3.87, "LDA": 4.14, "HSE06": 5.37}, {"member": "n = 4 (Al44Dy4N48)", "r²SCAN+rVV10": 4.17, "r²SCAN": 4.19, "PBEsol": 3.48, "LDA": 3.71, "HSE06": 4.93}, {"member": "n = 8 (Al40Dy8N48)", "r²SCAN+rVV10": 3.87, "r²SCAN": 3.89, "PBEsol": 3.23, "LDA": 3.41, "HSE06": 4.61}, {"member": "n = 12 (Al36Dy12N48)", "r²SCAN+rVV10": 3.34, "r²SCAN": 3.38, "PBEsol": 2.87, "LDA": 2.86, "HSE06": 4.1}, {"member": "n = 16 (Al32Dy16N48)", "r²SCAN+rVV10": 3.14, "r²SCAN": 3.17, "PBEsol": 2.64, "LDA": 2.68, "HSE06": 3.86}], "agreement": {"margin": 0.03, "all methods": {"on_each_member's_sign": {"agree": 6, "disagree": 0}, "on_each_pair's_order": {"agree": 15, "disagree": 0}}, "r²SCAN against r²SCAN+rVV10": {"on_each_member's_sign": {"agree": 6, "disagree": 0}, "on_each_pair's_order": {"agree": 15, "disagree": 0}, "mean_difference": 0.0233, "mean_absolute_difference_as_percent_of_the_mean_size": 0.6, "mean_absolute_difference_in_changes_between_members_as_percent_of_their_mean_size": 1.4}, "PBEsol against r²SCAN+rVV10": {"on_each_member's_sign": {"agree": 6, "disagree": 0}, "on_each_pair's_order": {"agree": 15, "disagree": 0}, "mean_difference": -0.635, "mean_absolute_difference_as_percent_of_the_mean_size": 15.9, "mean_absolute_difference_in_changes_between_members_as_percent_of_their_mean_size": 17.8}, "LDA against r²SCAN+rVV10": {"on_each_member's_sign": {"agree": 6, "disagree": 0}, "on_each_pair's_order": {"agree": 15, "disagree": 0}, "mean_difference": -0.465, "mean_absolute_difference_as_percent_of_the_mean_size": 11.6, "mean_absolute_difference_in_changes_between_members_as_percent_of_their_mean_size": 1.0}, "HSE06 against r²SCAN+rVV10": {"on_each_member's_sign": {"agree": 6, "disagree": 0}, "on_each_pair's_order": {"agree": 15, "disagree": 0}, "mean_difference": 0.748, "mean_absolute_difference_as_percent_of_the_mean_size": 18.7, "mean_absolute_difference_in_changes_between_members_as_percent_of_their_mean_size": 2.6}}}, {"quantity": "the barrier to uniform reversal by the layered hexagonal structure, in meV per formula unit", "methods_and_checks": ["DFT, from structures that the learned potential PET-MAD proposed. Each semilocal functional has its own relaxations, and any other method is a single point on those of r²SCAN+rVV10. A barrier is its top over the starting state, so it leaves out the larger climb from any lower structure on the way. Barriers have no measured values. The nearest checks against measurements follow, for r²SCAN+rVV10. The steepest slope of a uniform reversal's energy against its polarisation, in stress-free cells, against alloy films' coercive fields: 4.0 times as large on 9 values (mark 50%). This missed our marks. In clamped AlScN it's 6 times. Films switch by nuclei and moving walls. That slope's relative changes, against those of coercive fields: the changes are 39% off; 12 of 14 go the right way. This met our marks."], "members": [{"member": "n = 0 (Al48N48)", "r²SCAN+rVV10": 226.2, "r²SCAN": 234.8, "PBEsol": 194.5, "LDA": 194.1, "HSE06": 223.6, "RPA@r²SCAN": 243.0}, {"member": "n = 2 (Al46Dy2N48)", "r²SCAN+rVV10": 228.8, "r²SCAN": 237.8, "PBEsol": 192.3, "LDA": 191.8, "HSE06": 225.9}, {"member": "n = 4 (Al44Dy4N48)", "r²SCAN+rVV10": 223.3, "r²SCAN": 232.9, "PBEsol": 184.4, "LDA": 183.7, "HSE06": 220.5}, {"member": "n = 8 (Al40Dy8N48)", "r²SCAN+rVV10": 250.7, "r²SCAN": 259.4, "PBEsol": 203.9, "LDA": 204.7, "HSE06": 247.2}, {"member": "n = 12 (Al36Dy12N48)", "r²SCAN+rVV10": 250.5, "r²SCAN": 258.4, "PBEsol": 204.7, "LDA": 206.5, "HSE06": 247.6}, {"member": "n = 16 (Al32Dy16N48)", "r²SCAN+rVV10": 225.9, "r²SCAN": 232.1, "PBEsol": 184.3, "LDA": 186.3, "HSE06": 221.6}], "agreement": {"margin": 2.0, "all methods": {"on_each_member's_sign": {"agree": 6, "disagree": 0}, "on_each_pair's_order": {"agree": 10, "disagree": 1, "too_close_to_tell": 4}}, "r²SCAN against r²SCAN+rVV10": {"on_each_member's_sign": {"agree": 6, "disagree": 0}, "on_each_pair's_order": {"agree": 11, "disagree": 0, "too_close_to_tell": 4}, "mean_difference": 8.33, "mean_absolute_difference_as_percent_of_the_mean_size": 3.6, "mean_absolute_difference_in_changes_between_members_as_percent_of_their_mean_size": 9.6}, "PBEsol against r²SCAN+rVV10": {"on_each_member's_sign": {"agree": 6, "disagree": 0}, "on_each_pair's_order": {"agree": 11, "disagree": 1, "too_close_to_tell": 3}, "mean_difference": -40.2, "mean_absolute_difference_as_percent_of_the_mean_size": 17.2, "mean_absolute_difference_in_changes_between_members_as_percent_of_their_mean_size": 49.7}, "LDA against r²SCAN+rVV10": {"on_each_member's_sign": {"agree": 6, "disagree": 0}, "on_each_pair's_order": {"agree": 12, "disagree": 1, "too_close_to_tell": 2}, "mean_difference": -39.7, "mean_absolute_difference_as_percent_of_the_mean_size": 17.0, "mean_absolute_difference_in_changes_between_members_as_percent_of_their_mean_size": 42.4}, "HSE06 against r²SCAN+rVV10": {"on_each_member's_sign": {"agree": 6, "disagree": 0}, "on_each_pair's_order": {"agree": 12, "disagree": 0, "too_close_to_tell": 3}, "mean_difference": -3.17, "mean_absolute_difference_as_percent_of_the_mean_size": 1.4, "mean_absolute_difference_in_changes_between_members_as_percent_of_their_mean_size": 5.0}}}, {"quantity": "the barrier on the lowest free path found, in meV per formula unit", "methods_and_checks": ["DFT, from structures that the learned potential PET-MAD proposed. Each semilocal functional has its own relaxations, and any other method is a single point on those of r²SCAN+rVV10. A barrier is its top over the starting state, so it leaves out the larger climb from any lower structure on the way. On a free path the rows of atoms needn't reverse in step, so its barrier depends on the cell's size. The main method is r²SCAN+rVV10. The other methods have only the saddle that is highest in the main one. Barriers have no measured values. The nearest checks against measurements follow, for r²SCAN+rVV10. The steepest slope of a uniform reversal's energy against its polarisation, in stress-free cells, against alloy films' coercive fields: 4.0 times as large on 9 values (mark 50%). This missed our marks. In clamped AlScN it's 6 times. Films switch by nuclei and moving walls. That slope's relative changes, against those of coercive fields: the changes are 39% off; 12 of 14 go the right way. This met our marks."], "members": [{"member": "n = 0 (Al48N48)", "r²SCAN+rVV10": 95.0, "r²SCAN": 91.4, "PBEsol": 92.5, "LDA": 96.0, "HSE06": 92.0}, {"member": "n = 2 (Al46Dy2N48)", "r²SCAN+rVV10": 83.8, "r²SCAN": 80.1, "PBEsol": 82.4, "LDA": 85.7, "HSE06": 80.6}, {"member": "n = 4 (Al44Dy4N48)", "r²SCAN+rVV10": 73.4, "r²SCAN": 69.9, "PBEsol": 71.8, "LDA": 75.0, "HSE06": 69.3}, {"member": "n = 8 (Al40Dy8N48)", "r²SCAN+rVV10": 65.9, "r²SCAN": 62.9, "PBEsol": 63.6, "LDA": 66.3, "HSE06": 61.3}, {"member": "n = 12 (Al36Dy12N48)", "r²SCAN+rVV10": 61.4, "r²SCAN": 57.2, "PBEsol": 61.0, "LDA": 64.4, "HSE06": 55.2}, {"member": "n = 16 (Al32Dy16N48)", "note": "Its own record lists a doubt. On the free path HSE06 has only a point at the r²SCAN+rVV10 top, and is much lower there. Its own top may lie elsewhere on that path and be higher.", "r²SCAN+rVV10": 31.7, "r²SCAN": 26.4, "PBEsol": 34.0, "LDA": 37.6, "HSE06": 21.9}], "agreement": {"margin": 2.0, "all methods": {"on_each_member's_sign": {"agree": 6, "disagree": 0}, "on_each_pair's_order": {"agree": 14, "disagree": 0, "too_close_to_tell": 1}}, "r²SCAN against r²SCAN+rVV10": {"on_each_member's_sign": {"agree": 6, "disagree": 0}, "on_each_pair's_order": {"agree": 15, "disagree": 0}, "mean_difference": -3.88, "mean_absolute_difference_as_percent_of_the_mean_size": 5.7, "mean_absolute_difference_in_changes_between_members_as_percent_of_their_mean_size": 3.5}, "PBEsol against r²SCAN+rVV10": {"on_each_member's_sign": {"agree": 6, "disagree": 0}, "on_each_pair's_order": {"agree": 15, "disagree": 0}, "mean_difference": -0.983, "mean_absolute_difference_as_percent_of_the_mean_size": 2.6, "mean_absolute_difference_in_changes_between_members_as_percent_of_their_mean_size": 7.6}, "LDA against r²SCAN+rVV10": {"on_each_member's_sign": {"agree": 6, "disagree": 0}, "on_each_pair's_order": {"agree": 14, "disagree": 0, "too_close_to_tell": 1}, "mean_difference": 2.3, "mean_absolute_difference_as_percent_of_the_mean_size": 3.4, "mean_absolute_difference_in_changes_between_members_as_percent_of_their_mean_size": 8.6}, "HSE06 against r²SCAN+rVV10": {"on_each_member's_sign": {"agree": 6, "disagree": 0}, "on_each_pair's_order": {"agree": 15, "disagree": 0}, "mean_difference": -5.15, "mean_absolute_difference_as_percent_of_the_mean_size": 7.5, "mean_absolute_difference_in_changes_between_members_as_percent_of_their_mean_size": 11.1}}}, {"quantity": "the polarisation that reverses by the layered hexagonal structure, in μC/cm²", "methods_and_checks": ["DFT, from structures that the learned potential PET-MAD proposed. Each semilocal functional has its own relaxations, and any other method is a single point on those of r²SCAN+rVV10. The nearest checks against measurements follow, for r²SCAN+rVV10. The polarisation, against the remanent one of AlScN, AlBN, AlYN, AlGdN, GaScN and ZnMgO films: 7% off on 15 values (mark 10%); the changes are 37% off; 6 of 6 go the right way. This met our marks."], "members": [{"member": "n = 0 (Al48N48)", "r²SCAN+rVV10": 135.0, "r²SCAN": 134.7, "PBEsol": 133.8, "LDA": 136.0}, {"member": "n = 2 (Al46Dy2N48)", "r²SCAN+rVV10": 131.7, "r²SCAN": 131.5, "PBEsol": 130.6, "LDA": 132.7}, {"member": "n = 4 (Al44Dy4N48)", "r²SCAN+rVV10": 127.4, "r²SCAN": 127.2, "PBEsol": 126.3, "LDA": 128.2}, {"member": "n = 8 (Al40Dy8N48)", "r²SCAN+rVV10": 121.0, "r²SCAN": 120.8, "PBEsol": 119.9, "LDA": 121.7}, {"member": "n = 12 (Al36Dy12N48)", "r²SCAN+rVV10": 113.8, "r²SCAN": 113.7, "PBEsol": 112.7, "LDA": 114.3}, {"member": "n = 16 (Al32Dy16N48)", "r²SCAN+rVV10": 107.8, "r²SCAN": 107.7, "PBEsol": 106.5, "LDA": 108.0}], "agreement": {"margin": 0.3, "all methods": {"on_each_member's_sign": {"agree": 6, "disagree": 0}, "on_each_pair's_order": {"agree": 15, "disagree": 0}}, "r²SCAN against r²SCAN+rVV10": {"on_each_member's_sign": {"agree": 6, "disagree": 0}, "on_each_pair's_order": {"agree": 15, "disagree": 0}, "mean_difference": -0.183, "mean_absolute_difference_as_percent_of_the_mean_size": 0.1, "mean_absolute_difference_in_changes_between_members_as_percent_of_their_mean_size": 0.7}, "PBEsol against r²SCAN+rVV10": {"on_each_member's_sign": {"agree": 6, "disagree": 0}, "on_each_pair's_order": {"agree": 15, "disagree": 0}, "mean_difference": -1.15, "mean_absolute_difference_as_percent_of_the_mean_size": 0.9, "mean_absolute_difference_in_changes_between_members_as_percent_of_their_mean_size": 0.7}, "LDA against r²SCAN+rVV10": {"on_each_member's_sign": {"agree": 6, "disagree": 0}, "on_each_pair's_order": {"agree": 15, "disagree": 0}, "mean_difference": 0.7, "mean_absolute_difference_as_percent_of_the_mean_size": 0.6, "mean_absolute_difference_in_changes_between_members_as_percent_of_their_mean_size": 2.9}}}]}